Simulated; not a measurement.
{"formula": "PtAg3Au4", "space_group": "I4/mmm", "property": "Mössbauer parameters", "of": {"nucleus": "197Au"}, "method": {"name": "r²SCAN", "program": "dft", "known_error": "Those of linear gold(I) were 11 to 38% too small, and those of square-planar gold(III) up to 1.9 mm/s off, most of all where the measured one is near zero."}, "notes": ["Spin–orbit coupling is left out, which can move the gradients at and beside Pt and Au. In our tests it moved some heavy elements' by next to nothing, and Bi's in Bi₂Se₃ by over half."], "structure": {"cell": {"a": 4.126, "c": 16.054}, "sites": [["Pt", "2a", 0, 0, 0], ["Ag", "2b", 0, 0, 0.5], ["Ag", "4e", 0, 0, 0.2493], ["Au", "8g", 0, 0.5, 0.1232]], "relaxed_in": "r²SCAN", "starting_structure": "a calculated one from the Alexandria database"}, "values": {"sites": {"Au": {"isomer_shift_mm_per_s": null, "quadrupole_splitting_mm_per_s": -0.64, "Vzz_1e21_V_per_m2": -5.9, "asymmetry": 0.33, "Vzz_axis": "at right angles to c"}}}, "ground_state": {"method": "r²SCAN", "program": "dft", "energy_above_hull_meV_per_atom": 18, "magnetic_order": "none"}, "notes_on_the_results": {"notes": ["The parameters are for atoms at rest. Velocities are for the γ ray of 77.3 keV. The splitting has the sign of eQVzz, for the ground level's tabulated quadrupole moment Q of +547 mb (Stone, IAEA, INDC(NDS)-0833, 2021).", "At Au the isomer shift comes out as +0.26 mm/s.", "By Löwdin's projections in the DFT code, Au's d orbitals hold 9.78 electrons, and dxy + dx²−y² − (dxz + dyz)/2 − dz² is +0.01, with z along the axis of Vzz. These counts move charge from anions to cations, so they compare only between sites with like neighbours, and to about 0.03 electron. A positive imbalance makes Vzz more positive, but uneven p orbitals, which aren't counted, often outweigh it.", "The isomer shift is against a source in Pt, from the density at the nucleus by a straight line that is fitted to the measured shifts of 12 sites. It misses those by nearly a fifth of their range, so the shift isn't given as a value."]}, "run_times": {"this_property": ["r²SCAN single point with electric field gradients (8 atoms, 3,087 k-points): 1.7 min on 4 vCPUs (Intel Xeon).", "r²SCAN single point with electric field gradients on a coarser k-mesh as a check (8 atoms, 1,600 k-points): 38 s on 4 vCPUs (Intel Xeon).", "r²SCAN single point (8 atoms, 675 k-points): 19 s on 4 vCPUs (AMD EPYC).", "Together these used 11 vCPU-minutes."]}}